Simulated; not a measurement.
{"series": "Capture at the (-1/-2) level of interstitial B, in several hosts", "what_changes": "the host", "about": "These values are gathered from the members' own records, and the series may have further members that aren't given here. A pair of members is compared in the methods that have both. The methods disagree on it if two put it in opposite orders, each by more than any stated margin, and it's otherwise too close to tell if one is within that margin. Signs are counted likewise. A percentage is null where the mean size is within the margin. Agreement between methods doesn't show that they're right.", "quantities": [{"quantity": "the level above the valence band, in eV", "methods_and_checks": ["DFT, in supercells of 120 to 224 sites, with the screened hybrid HSE06, r²SCAN with 1/ε∞ of exact exchange (DD-r²SCAN), the middle-range hybrid HISS and plain r²SCAN. Each has its own band edges and its own curves, along the line between the two charges' minima. A small v is a vacancy. HSE06's levels passed their lab check, missing 55 measured ones, mostly in Si, Ge and GaN, by 0.13 eV on average (10% of the gap), while HISS's and r²SCAN's failed it. HSE06's differences within a host missed by 0.14 eV, nearly their own mean size, its only three in oxides were about 0.4 eV too shallow, and no gate oxide or silicon nitride was checked."], "members": [{"member": "B_i in monoclinic HfO₂", "note": "-2 is never the stable charge. Its own record has further notes.", "HSE06": 5.1, "DD-r²SCAN": 5.57, "HISS": 5.82, "r²SCAN": 4.3}, {"member": "B_i in α-quartz SiO₂", "note": "Its own record has further notes. In B_i(-1) the added B has taken a site of O, and the atom between the sites is the O that it ousted. In B_i(-2) the added B has taken a site of O, and the atom between the sites is the O that it ousted."}]}, {"quantity": "the mean of the two charges' relaxation energies, in eV", "methods_and_checks": ["DFT, in supercells of 120 to 224 sites, with the screened hybrid HSE06, r²SCAN with 1/ε∞ of exact exchange (DD-r²SCAN), the middle-range hybrid HISS and plain r²SCAN. Each has its own band edges and its own curves, along the line between the two charges' minima. A small v is a vacancy. These missed their lab check: 20 in HSE06, mostly in GaN, were too large by 0.17 eV on average (53% of their mean), as an offset and not a factor, though changes within a host were good to 28%."], "members": [{"member": "B_i in monoclinic HfO₂", "note": "-2 is never the stable charge. Its own record has further notes. HSE06's, DD-r²SCAN's, HISS's and r²SCAN's rest on an extended curve.", "HSE06": 1.44, "DD-r²SCAN": 1.53, "HISS": 1.58, "r²SCAN": 1.42}, {"member": "B_i in α-quartz SiO₂", "note": "Its own record has further notes. In B_i(-1) the added B has taken a site of O, and the atom between the sites is the O that it ousted. In B_i(-2) the added B has taken a site of O, and the atom between the sites is the O that it ousted. r²SCAN's rests on an extended curve."}]}, {"quantity": "the classical barrier to capturing an electron, in eV, where the level is in the gap and the curves give one under 2.5", "methods_and_checks": ["DFT, in supercells of 120 to 224 sites, with the screened hybrid HSE06, r²SCAN with 1/ε∞ of exact exchange (DD-r²SCAN), the middle-range hybrid HISS and plain r²SCAN. Each has its own band edges and its own curves, along the line between the two charges' minima. A small v is a vacancy. These missed their lab check: half of 16 in HSE06 were 0.12 to 2.3 eV where the measured activation energy is under 0.09, so a high one doesn't show that the real capture is slow."], "members": [{"member": "B_i in monoclinic HfO₂", "note": "-2 is never the stable charge. Its own record has further notes. DD-r²SCAN's and r²SCAN's rest on an extended curve.", "DD-r²SCAN": 0.04}, {"member": "B_i in α-quartz SiO₂", "note": "Its own record has further notes. In B_i(-1) the added B has taken a site of O, and the atom between the sites is the O that it ousted. In B_i(-2) the added B has taken a site of O, and the atom between the sites is the O that it ousted.", "DD-r²SCAN": 0.0}]}]}